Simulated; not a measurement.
{"formula": "VMoP", "space_group": "Pnma", "property": "orbital make-up of the electronic states", "method": {"name": "r²SCAN, with Löwdin's projections of the states", "program": "our DFT code", "known_error": "In our tests on 61 crystals, our DFT code and VASP agreed within 0.05 eV on a centre and 1 point on a share nine times in ten, but another choice of orbitals often changes a share by 10 to 60% of itself, and typically moves a centre by 0.1 eV, or by 0.3 for an early metal's d and 0.7 for a metal's p."}, "notes": ["Our DFT code projects the states on free atoms' orbitals, made orthogonal by Löwdin's method, and our own script averages over energy, so counts and shares are approximate.", "A shell's centre is the mean energy of the middle 80% of its filled states, over all its element's atoms, and its marks are the means around their 10% and 90% points. Its count includes its share of the bonds, so a formally empty shell has one too.", "Energies are from the Fermi level, and states are counted down to −17 eV. A shell may have gaps between its marks, so its centre is a mean and needn't be a level. Weight in a distant band can pull a mark far out, and the centre too.", "Densities of states are of both spins, and are converged to about 5%, except beside narrow peaks and in dips. Those at the Fermi level are averaged over about 0.1 eV, so beside a steep edge they take in its tail.", "The rest of the states lies in shells that aren't named, such as most elements' outer s, or in no orbital, as between the atoms. Most metals' empty p shells aren't projected on, so their neighbours' counts and shares take in part of that weight."], "values": {"filled_shells": {"V 3d": {"electrons_per_atom": 4.1, "centre_eV": -2.41, "lower_mark_eV": -5.9, "upper_mark_eV": -0.5}, "Mo 4d": {"electrons_per_atom": 5.4, "centre_eV": -3.21, "lower_mark_eV": -7.0, "upper_mark_eV": -0.7}, "P 3p": {"electrons_per_atom": 3.6, "centre_eV": -5.55, "lower_mark_eV": -7.2, "upper_mark_eV": -3.2}}, "states_at_the_fermi_level_per_eV_per_atom": 0.82, "mean_states_per_eV_per_atom_in_ranges_from_the_fermi_level": {"−1.5 to 0 eV": 0.56, "−0.3 to 0 eV": 0.62, "0 to 0.3 eV": 0.73, "0 to 1.5 eV": 1.0}, "shares_at_the_fermi_level_percent": {"V 3d": 49, "Mo 4d": 40, "P 3p": 5, "the rest": 6}, "states_at_the_fermi_level_per_eV_per_atom_of_its_element": {"V 3d": 1.2, "Mo 4d": 0.99, "P 3p": 0.12}}, "structure": {"cell": {"a": 6.511, "b": 3.247, "c": 7.488}, "sites": [["V", "4c", 0.1366, 0.25, 0.0582], ["Mo", "4c", 0.028, 0.25, 0.6557], ["P", "4c", 0.2644, 0.25, 0.3544]], "relaxed_in": "r²SCAN", "starting_structure": "a calculated one from the Alexandria database"}, "ground_state": {"method": "r²SCAN", "program": "our DFT code", "energy_above_hull_meV_per_atom": 32, "magnetic_order": "none"}, "notes_on_the_results": {"notes": ["Within 1.5 eV of the Fermi level the density of states, per eV and atom and averaged over about 0.1 eV, is highest (1.70) at the upper end of that range. Within 1.5 eV of the Fermi level it is lowest (0.41) at −1.00 eV."]}, "run_times": {"this_property": ["Our DFT code, r²SCAN single point with density of states (12 atoms, 330 k-points, 1,800-point k-mesh for the density of states): 32 s on 16 vCPUs (AMD EPYC)."]}}